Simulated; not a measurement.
{"formula": "Ag6GeF12", "space_group": "R-3", "property": "magnetic ground state among collinear orders", "method": {"name": "r²SCAN", "program": "dft", "known_error": "On oxides and halides that come out as metals without a U in our tests, it told rightly whether a magnet has a net moment or is an antiferromagnet in 25 of 44, and gave moments to 32 of 38 that have no magnetic order. Its competing phases and elements may have used one too. Put on one zero, their energies agreed within 0.13 meV per atom in nine of ten, but about one magnetic run in fifty ended in another state."}, "notes": ["The moments are spins alone, and a site's is that within a sphere whose radius is about 0.4 of its atom's shortest bond.", "A label such as F1 counts that element's sites, in the structure's order.", "Without a U, r²SCAN can turn an insulating oxide or halide with moments into a metal.", "r²SCAN can give a metal moments that are too large, or that the real one lacks, and can choose the wrong order."], "caution": "Some of these results are doubtful; see the notes after them.", "values": {"magnetic_order": "ferromagnetic", "kind_of_order_is_decided_in_this_method": false, "net_moment_μB_per_formula_unit": 2.0, "magnetisation_T": 0.084, "site_moments_μB": {"Ag": 0.22, "F1": 0.09}, "spin_polarisation_at_fermi_level_percent": -100, "whole_band_gap_of_the_insulating_spin_eV": 2.11, "list_of_orders": [{"order": "parallel spins", "energy_meV_per_magnetic_atom": 0}, {"order": "spins opposed in none of the Ag–Ag pairs at 3.66 Å and half at 3.72 Å", "energy_meV_per_magnetic_atom": 4.1}, {"order": "spins opposed in 2/3 of the Ag–Ag pairs at 3.66 Å and 1/3 at 3.72 Å", "energy_meV_per_magnetic_atom": 13.2}, {"order": "spins opposed in all of the Ag–Ag pairs at 3.66 Å and 1/3 at 3.72 Å", "energy_meV_per_magnetic_atom": 13.7}]}, "structure": {"cell": {"a": 9.981, "c": 9.678}, "sites": [["Ag", "18f", 0.0423, 0.2475, 0.6513], ["Ge", "3a", 0, 0, 0], ["F", "18f", 0.0229, 0.2333, 0.3988], ["F", "18f", 0.06, 0.1701, 0.8939]], "relaxed_in": "r²SCAN", "starting_structure": "a calculated one from the Open Quantum Materials Database"}, "ground_state": {"method": "r²SCAN", "program": "dft", "energy_above_hull_meV_per_atom": 4}, "notes_on_the_results": {"notes": ["By their coarse meshes of k-points, the list's energies can be several meV off.", "The polarisation is averaged over about 0.1 eV, and is negative since it favours the minority spin.", "The magnetic order is undecided, since the lowest states are too close to rank with confidence. One of them has opposed spins and no net moment, and the values are for another.", "This is the lowest state found from 11 collinear starts. The list's distances and energies, per Ag, are from rougher runs with fewer k-points, on the structure relaxed from parallel spins. With the two compared states relaxed and with the full k-points, the best other state lies 3.7 meV per Ag higher. The list leaves out the state without moments, which lies at +25.", "The ground state's Fermi level lies about 0.3 eV below a gap of about 1.5 eV, with 2 holes between them for every 19 atoms. It is a half-metal, with its gap in the majority spin."]}}